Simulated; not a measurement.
{"formula": "Co2HfSn", "space_group": "Fm-3m", "property": "optical response and colour of a metal", "method": {"name": "r²SCAN", "program": "dft", "known_error": "In our tests on 21 metals, its reflectance near 633 nm missed the measured one by 4 percentage points in the median, but by 19 to 28 in copper, TiN and AuAl₂, and in an earlier test by 38 in VN."}, "notes": ["The spectrum is that of independent particles, without local fields or spin–orbit coupling. The free electrons' damping isn't calculated, but taken as 0.1 eV. The transitions between bands are smeared by 0.1 eV, and their lifetimes, which would smooth peaks and dips, are left out.", "A reflectance is a flat surface's at normal incidence, and the colour is that of its mirror reflection in daylight. They and ε are means over polarisations. The film is free-standing and has that mean ε, and the sunlight is AM1.5G. The sphere is far smaller than the wavelength, and a value for a range is a mean over photon energy. The dip is the lowest clear local minimum from 390 to 750 nm, and its place is only rough.", "These are the figures of the magnetic order that is given, and can change much with that order. The plasma energy and colour can be far off if the moments are false.", "The lowest plasmon is taken as the first energy at which ε₁ rises through zero with an ε₂ under 2, or under 5 if that zero is sharp. The strongest peak of energy loss can lie far higher. Over 8 eV ε₁ often grazes zero, so the plasmon can be many eV wide, and another zero could have counted. Its energy hasn't been tested against measurement.", "The remaining notes are on the crystal's structure and ground state.", "r²SCAN can give a metal moments that are too large, or that the real one lacks, and can choose the wrong order."], "values": {"unscreened_plasma_energy_of_free_electrons_eV": 3.26, "lowest_plasmon_eV": 17.8, "interband_onset_eV": null, "reflectance_percent": {"450 nm": 47, "550 nm": 51, "633 nm": 49, "650 nm": 48}, "permittivity_at_633_nm": {"ε1": 26, "ε2": 16}, "dip_in_reflectance": {"wavelength_nm": 520, "reflectance_percent": 45}, "interband_ε2": {"0.5 eV": 7.7, "0.75 eV": 6.4, "1 eV": 6.5, "1.25 eV": 9.1, "1.5 eV": 9.4, "2 eV": 19, "3 eV": 18, "5 eV": 13}, "colour_CIELAB": {"L*": 76, "a*": 2, "b*": 4, "C*": 4}, "sunlight_absorbed_by_an_opaque_piece_percent": 55, "daylight_through_a_10_nm_film_percent": 19, "absorption_of_a_small_sphere_in_water_um2_per_um3": {"400 to 700 nm": 7.6, "700 to 1350 nm": 2.8}, "mean_interband_ε2_from_800_to_2500_nm": 7.7}, "structure": {"cell": {"a": 6.221}, "sites": [["Co", "8c", 0.25, 0.25, 0.25], ["Hf", "4a", 0, 0, 0], ["Sn", "4b", 0.5, 0.5, 0.5]], "relaxed_in": "r²SCAN", "starting_structure": "a measured one from the Crystallography Open Database"}, "ground_state": {"method": "r²SCAN", "program": "dft", "energy_above_hull_meV_per_atom": 0, "magnetic_order": "ferromagnetic"}, "notes_on_the_results": {"notes": ["The mean ε₁ first rises through zero at 0.69 eV, but with an ε₂ of 9.9 that is too damped to count as a plasmon. The lowest zero that is sharp, or has little loss, is the plasmon at 17.80 eV.", "Up to 8 eV, the mean ε₂ of the transitions between bands has local peaks of 28 at 2.2 eV and 26 at 3.5 eV. It is already over 1 at 0.3 eV, the lowest energy that is looked at, so no onset is given. A clear window, in which it stays under 1 just above the plasmon, is looked for only where the plasmon lies under 5 eV.", "Between 0.5 and 5 eV, a small sphere of it in water absorbs with its most prominent peak at 0.68 eV, where its cross-section for each volume is 6.7 μm² per μm³ and ε is −0.57 + 10i. By 5 eV that cross-section has risen further, to 40. The sphere's plasmon needs ε₁ near −3.5 and a small ε₂."]}, "run_times": {"this_property": ["r²SCAN single point with independent-particle optics (4 atoms, 15×15×15 k-mesh, 35 empty bands, spin-polarised): 8.3 min on 4 vCPUs (AMD EPYC)."]}}